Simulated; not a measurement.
{"formula": "Ca4InN", "space_group": "Cmcm", "property": "one free layer's structure and bands, and the energy to peel it off the crystal", "method": {"name": "r²SCAN+rVV10", "program": "dft", "known_error": "In our tests its exfoliation energies lay within the wide scatter of measurements for three crystals and 35% under the one measurement for a fourth, and of gapless layers only graphene has been compared, whose work function it put 0.3 eV too low."}, "notes": ["Energies are for each Å² that the layer has in the crystal.", "The layer's values leave out spin–orbit coupling.", "The layer was relaxed with about 14 Å of vacuum between its images, keeping its symmetry, and wasn't tested for distortions or unstable vibrations. Its cell is converged to about 0.3% by its stress, with any steps made between relaxations in fixed cells.", "The space group and the ground state are the bulk crystal's, as are the sizes of the errors in the later notes, though their warnings about the method hold for the layer too.", "The remaining notes are on the crystal's structure and ground state.", "r²SCAN+rVV10 can give a metal moments that are too large, or that the real one lacks, and can choose the wrong order."], "caution": "Some of these results are doubtful; see the notes after them.", "values": {"exfoliation_energy_meV_per_Å2": 62.4, "exfoliation_energy_meV_per_atom": 184, "exfoliation_energy_from_a_better_stacking_meV_per_Å2": 62.8, "layer_band_gap_eV": 0.0, "layer_states_at_fermi_level_per_eV_per_atom": 0.53, "layer_work_function_eV": 2.82, "layer_magnetic_order": null, "layer_thickness_between_outermost_nuclei_Å": 6.64, "layer_strain_when_freed_percent": {"least": -5.9, "greatest": 1.7}, "layer_spacing_in_the_crystal_Å": 8.9, "shortest_contact_between_layers_Å": 3.49}, "structure": {"free_layer": {"layer_group_in_its_standard_setting": "pmma", "cell": {"a": 4.757, "b": 7.132, "gamma": 90.0}, "columns": ["element", "x", "y", "height_Å"], "atoms": [["Ca", 0.0, 0.5044, -3.321], ["Ca", 0.0, 0.9956, -3.321], ["Ca", 0.5, 0.75, -1.544], ["Ca", 0.0, 0.0, 0.0], ["Ca", 0.0, 0.5, 0.0], ["Ca", 0.5, 0.25, 1.544], ["Ca", 0.0, 0.0044, 3.321], ["Ca", 0.0, 0.4956, 3.321], ["In", 0.5, 0.25, -1.894], ["In", 0.5, 0.75, 1.894], ["N", 0.0, 0.75, -1.846], ["N", 0.0, 0.25, 1.846]], "relaxed_in": "r²SCAN+rVV10"}, "bulk_crystal": {"cell": {"a": 5.056, "b": 17.8, "c": 7.012}, "sites": [["Ca", "4a", 0, 0, 0], ["Ca", "4c", 0, 0.4146, 0.25], ["Ca", "8f", 0, 0.1826, 0.5111], ["In", "4c", 0, 0.6186, 0.25], ["N", "4c", 0, 0.9061, 0.25]], "relaxed_in": "r²SCAN+rVV10", "starting_structure": "a calculated one from the Alexandria database"}}, "ground_state": {"method": "r²SCAN+rVV10", "program": "dft", "energy_above_hull_meV_per_atom": 13, "magnetic_order": "ferromagnetic", "kind_of_order_is_decided_in_this_method": false}, "notes_on_the_results": {"notes": ["Those differ slightly, which adds to the error of any difference between the runs, and can by itself fail a check.", "By an estimate from runs of rigid layers, the crystal would gain 0.4 meV/Å² by sliding its layers to another stacking.", "The crystal's moments died in the free layer, and its values are without them. But its runs passed through a lower state on the way, so it may well be magnetic, and no order is given.", "The shortest contact between the crystal's layers is Ca–Ca, which may be partly a chemical bond, unlike those in the van der Waals crystals of our tests.", "The remaining notes are on the crystal's structure and ground state.", "The magnetic order is undecided, since no order with opposed spins was tried."]}, "run_times": {"this_property": ["r²SCAN+rVV10 single point, 46 runs (12 atoms, spin-polarised): from 36 s (88 k-points, cell with vacuum) to 3.9 min (704 k-points) on 16 vCPUs, summing to 1.8 h.", "r²SCAN+rVV10 relaxation in a fixed cell, 9 runs (12 atoms, 88 k-points, cell with vacuum): from 50 s (4 steps) to 7.7 min (spin-polarised, 7 steps) on 16 vCPUs (AMD EPYC), summing to 24 min.", "r²SCAN+rVV10 single point (12 atoms, 96 k-points, cell with vacuum): 28 s on 16 vCPUs (AMD EPYC).", "r²SCAN+rVV10 single point with band energies (12 atoms, 96 k-points, bands at 93 k-points, cell with vacuum): 49 s on 16 vCPUs (AMD EPYC).", "Together these used 35 vCPU-hours."]}}